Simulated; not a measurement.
{"formula": "BaGd2PdO5", "space_group": "P4/mbm", "property": "band gap and magnetic moments under pressure", "method": {"name": "r²SCAN, from cells of slightly less and more volume with the shape and atoms relaxed, at 0 K", "program": "dft", "known_error": "In our tests of r²SCAN on nine mostly stiff crystals without moments, the gap's dE/d ln V was on average 1.0 eV from the measured one and its dE/dP 7 meV per GPa, though a soft crystal's error per GPa can be many times that, and those tests say nothing of a magnet's slopes."}, "notes": ["The remaining notes are on the crystal's structure and ground state.", "The gap in r²SCAN is typically 20 to 30% too narrow, by our tests.", "r²SCAN can choose the wrong magnetic order, or give one to a crystal that really has none."], "structure": {"cell": {"a": 6.608, "c": 5.882}, "sites": [["Ba", "2a", 0, 0, 0], ["Gd", "4h", 0.1736, 0.6736, 0.5], ["Pd", "2d", 0, 0.5, 0], ["O", "2b", 0, 0, 0.5], ["O", "8k", 0.3586, 0.8586, 0.2548]], "relaxed_in": "r²SCAN", "starting_structure": "a measured one from the Crystallography Open Database"}, "values": {"gap_slope_with_pressure_meV_per_GPa": 20.2, "gap_slope_with_log_volume_eV": -2.85, "least_direct_gap_slope_with_log_volume_eV": -2.95, "log_moment_slope_with_log_volume": 0.02, "hydrostatic_bulk_modulus_GPa": 141}, "ground_state": {"method": "r²SCAN", "program": "dft", "energy_above_hull_meV_per_atom": 0, "band_gap_eV": 2.54, "magnetic_order": "antiferromagnetic"}, "notes_on_the_results": {"notes": ["With 2% less and more volume (steps of 0.02 in ln V), and the shape and atoms relaxed, in the same magnetic order, the pressure changes by +2.94 and −2.70 GPa, which is a bulk modulus of 141 GPa. Each 1% of volume changes a by 0.36% and c by 0.28%.", "The r²SCAN gap changes by +58 meV when squeezed and by −56 meV when stretched, so dE/d ln V is −2.85 eV and dE/dP is 20.2 meV per GPa.", "The least direct gap changes by +60 meV when squeezed and by −58 meV when stretched, so its dE/d ln V is −2.95 eV and its dE/dP is 20.9 meV per GPa.", "The integral of the spin density's size, which is 1.57 μB per atom, changes by −0.04% when squeezed and by +0.03% when stretched, so d ln m/d ln V is 0.02."]}, "run_times": {"this_property": ["r²SCAN relaxation in a fixed cell, 5 runs (18 atoms, 144 k-points, spin-polarised): from 15 s (1 step) to 52 s (4 steps) on 16 vCPUs (AMD EPYC), summing to 2.7 min.", "r²SCAN single point with band energies, 3 runs (18 atoms, 144 k-points, spin-polarised): from 24 s (bands at 44 k-points) to 73 s (bands at 75 k-points) on 16 vCPUs (AMD EPYC), summing to 2.7 min.", "Together these used 86 vCPU-minutes."]}}